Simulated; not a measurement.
{"formula": "Cu4O3", "space_group": "I4_1/amd", "property": "surface energy and band edges", "of": {"face": "(1 1 2)", "termination": "half a plane of Cu2O2, with Cu2O at 1.57 Å beneath it as cut"}, "method": {"name": "r²SCAN on a slab", "program": "dft", "known_error": "Magnets with a gap are untested, and on ten faces of other crystals ionisation energies were on average 0.8 eV too low in r²SCAN and 0.4 eV off in HSE06, and up to 1.7 and 1.1 too low."}, "notes": ["The slab was started in the crystal's magnetic order, and no other was tried at the face.", "The band edges are the crystal's own, and leave out the face's states in the gap.", "The moments are sizes, for each element's outermost atoms, however deep those lie. Each is within a sphere whose radius is about 0.4 of its atom's shortest bond, so a change in that bond at the face changes the value by that alone.", "The cut leaves half of one plane on each side, and a face that ends in a whole plane can have very different values.", "The cut breaks 15.3 Cu–Cu (2.88 to 2.91 Å) and 11.4 Cu–O (1.83 to 1.97 Å) bonds per nm², for the two new faces together.", "The slab's atoms weren't shaken in DFT, so any distortion that orders the orbitals at the face may have been missed. In our tests with a U on six faces whose ions have a choice of orbitals, shaking lowered two surface energies, by 12 and 23%.", "The slab is bare and stoichiometric. A learned potential (PET-OMat) chose its cut and starting positions, from which r²SCAN relaxed it, with its middle held. A reconstruction may have been missed.", "The remaining notes are on the crystal's structure and ground state.", "r²SCAN binds monovalent Cu in oxides too weakly against divalent Cu and the metal, by about 0.1 eV for each Cu atom in our test against measurement. So it makes Cu₂O unstable against CuO and Cu, though the real one is stable.", "r²SCAN can choose the wrong magnetic order, or give one to a crystal that really has none."], "caution": "The crystal's structure or ground state is in some doubt; see the notes after the results.", "structure": {"origin_choice": 2, "cell": {"a": 5.799, "c": 9.845}, "sites": [["Cu", "8c", 0, 0, 0], ["Cu", "8d", 0, 0, 0.5], ["O", "4a", 0, 0.75, 0.125], ["O", "8e", 0, 0.25, 0.1366]], "relaxed_in": "r²SCAN", "starting_structure": "a measured one from the Crystallography Open Database", "slab": {"atoms": 84, "thickness_A": 18.9, "surface_cell": {"a": 6.42, "b": 8.17, "gamma": 90.0}}}, "values": {"surface_energy_J_per_m2": 1.08, "ionisation_energy_eV": 5.34, "electron_affinity_eV": 4.73, "gap_at_face_eV": 0.32, "empty_surface_states_below_conduction_bottom_eV": 0.29, "tensile_surface_stress_averaged_over_directions_N_per_m": 0.7, "outer_atoms_move_out_from_slab_middle_A": {"O": {"least": -0.25, "greatest": 0.01}, "Cu": {"least": -0.27, "greatest": -0.15}}, "moment_within_spheres_of_topmost_atoms_μB": {"Cu": {"least": 0.05, "greatest": 0.45}}, "their_moment_within_spheres_in_the_crystal_μB": {"Cu": {"least": 0.02, "greatest": 0.57}}}, "ground_state": {"method": "r²SCAN", "program": "dft", "energy_above_hull_meV_per_atom": 13, "magnetic_order": "antiferromagnetic"}, "notes_on_the_results": {"notes": ["A calculation of the band edges in HSE06 failed.", "Another cut of this face gives 1.07 J/m².", "The remaining notes are on the crystal's structure and ground state.", "In its magnetic order, a distortion strains the crystal by up to 0.4% and shifts atoms by up to 0.02 Å, which is averaged out in the structure that is given.", "Without a U, the gap in r²SCAN of a compound with moments on an open d shell can be several times too narrow."]}, "run_times": {"this_property": ["The learned potential PET-OMat, first guess at the structure, which DFT may not use (28 atoms): 13 s on 4 vCPUs (Intel Xeon).", "The learned potential PET-OMat, screening and relaxations of candidate slabs, 4 runs: from 73 s (at most 96 atoms, 1 face) to 5.7 min (at most 96 atoms, 5 faces) on 16 vCPUs, summing to 13 min.", "r²SCAN single point, 8 runs (spin-polarised): from 7.1 min (28 atoms, 702 k-points) to 4.8 h (140 atoms, 54 k-points, cell with vacuum) on 32 vCPUs, summing to 14 h.", "r²SCAN single point, 11 runs (spin-polarised): from 52 s (28 atoms, 108 k-points) to 31 min (84 atoms, 20 k-points, cell with vacuum) on 16 vCPUs, summing to 1.9 h.", "r²SCAN relaxation in a fixed cell, 7 runs (spin-polarised, cell with vacuum): from 12 min (56 atoms, 12 k-points, 7 steps) to 4.6 h (112 atoms, 6 k-points, 13 steps) on 16 vCPUs, summing to 10 h.", "r²SCAN relaxation in a fixed cell, 2 runs (spin-polarised, cell with vacuum): 3.8 h (168 atoms, 6 k-points, 8 steps) and 5.3 h (140 atoms, 24 k-points, 4 steps) on 32 vCPUs (AMD EPYC).", "HSE06 single point with band energies (28 atoms, 32 k-points, bands at 1 k-point, spin-polarised): 6.2 min on 32 vCPUs (AMD EPYC).", "r²SCAN single point with band energies (28 atoms, 32 k-points, bands at 1 k-point, spin-polarised): 61 s on 4 vCPUs (AMD EPYC).", "r²SCAN single point with band energies, 3 runs (spin-polarised): from 32 s (28 atoms, 64 k-points, bands at 1 k-point) to 38 min (84 atoms, 20 k-points, bands at 16 k-points, cell with vacuum) on 16 vCPUs, summing to 66 min.", "r²SCAN single point with band energies (168 atoms, 9 k-points, bands at 12 k-points, spin-polarised, cell with vacuum): 76 min on 32 vCPUs (AMD EPYC).", "HSE06 single point, out of memory (84 atoms, 8 k-points, spin-polarised, cell with vacuum): 43 s on 32 vCPUs (AMD EPYC).", "r²SCAN relaxation in a fixed cell, with its SCF unconverged, 2 runs (84 atoms, 12 k-points, spin-polarised, cell with vacuum, 9 steps): 2.6 to 3.8 h each on 16 vCPUs (AMD EPYC).", "r²SCAN relaxation in a fixed cell, out of memory (84 atoms, 12 k-points, spin-polarised, cell with vacuum): 5 s on 32 vCPUs (AMD EPYC).", "HSE06 single point, unfinished, 2 runs (56 atoms, 6 k-points, spin-polarised, cell with vacuum): 18 h each on 16 vCPUs (AMD EPYC).", "Together these used 1688 vCPU-hours.", "These runs were for 5 cuts of its faces together."]}}